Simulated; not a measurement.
{"step": "CHC* → CH* + C*", "face": "NiAl(100)", "about": "Part of a network of reactions for the thermal atomic layer deposition of NiAl on itself. The slab was cut from the crystal at rev-vdW-DF2's lattice (a = 2.881 Å), and is 8.6 Å thick, with its lowest 57% of atoms held and Al outermost. In rev-vdW-DF2 its surface energy is 26% above that of the lowest face that was tried, (110), at chemical potentials midway between those of the film's equilibria with its two neighbouring solids. In rev-vdW-DF2's tests of this slab with Cl, CO and an adatom, a finer k-mesh than the energies' moved an energy of adsorption by up to 0.02 eV (1.4%), a wider cell (where the site was the same) by 0.007 eV (0.4%), and more held layers by 0.03 eV (1.9%), where the percentages are of those energies' mean size.", "method": "Plane-wave PAW DFT in our DFT code. rev-vdW-DF2 made the structures and vibrations, from starts that learned potentials proposed, and r²SCAN+rVV10, optB88-vdW and RPBE are single points on those structures. optB88-vdW is close kin to rev-vdW-DF2, so their agreement shows little, and RPBE has no dispersion, so it binds large fragments too weakly. A star marks what is adsorbed. Each fragment is alone in its cell on a clean face, where a film that grows is crowded and rough. Energies are electronic, with no zero-point energy unless they say so. The slab is Al48Ni36, with its lowest 48 atoms held, in a cell of 1.00 nm² by 25 Å, with a dipole correction. Its k-mesh is 2×2 shifted for structures and 3×3 shifted for energies, which are extrapolated from a Gaussian smearing of 0.2 eV. Each energy had a search for lower electronic states. rev-vdW-DF2's also tested for a magnet, and the other methods have spin only where it found one. Wavenumbers are with the slab held still, so by the reduced mass the stretch of a bond to one of its atoms is too low, by up to about half where that atom is much the lighter. Reactants and products are each at their lowest found, and apart, from runs that aren't among those timed here. Atoms count as bonded within 1.22 times the sum of their covalent radii plus 0.1 Å, and hollows of different stacking aren't told apart.", "search": "The learned potential PET-MAD began 18 scans and 40 guesses with the bonds half made, and refined the lowest, which it also tried at 24 other places. Another learned potential climbed from 32 copies of the lowest tops. DFT tried 2 of the lowest paths, and a lower one may exist. Moves between sites and conformers are taken to be faster than the step. One calculator jumped between all these structures, which is the likely cause of any warning on its trajectory's energy.", "known_errors": ["Against 15 barriers of small molecules on Ru, Rh, Ir and NiAl, derived from measurements (three are those of functionals that match molecular beams, one of them RPBE), the mean absolute error was 0.41 eV (46% of the mean size) in rev-vdW-DF2, 0.50 (55%) in r²SCAN+rVV10, 0.35 (39%) in optB88-vdW and 0.16 (18%) in RPBE. On average rev-vdW-DF2 put the 7 from the gas 0.56 eV (77%) too low, the 5 splittings on the surface 0.29 eV (31%) too low and the 3 recombinations 0.28 eV (22%) too high. In rev-vdW-DF2, 29 differences between them of over 0.2 eV (0.87 on average) were 58% off, and 86% had the right sign. So rev-vdW-DF2 missed our pass mark (0.2 eV and 25%, with differences under 50% off and 85% right in sign). RPBE met it. Trends between faces are barely tested. No measured case had a halogen, a precursor or a large ligand, or was on Mo or a silicide.", "A random 162 steps were searched again on PET-MAD alone, about three times as hard and from another seed. In rev-vdW-DF2 its top was over 0.1 eV lower (about 14% of a typical barrier) in 24, and that much higher in 11. Only 10 of the lower ones were converged saddles that lead to the products, and those were at most 0.5 eV lower.", "As a test of the program alone, VASP made r²SCAN+rVV10 single points on the same structures for 1099 steps of smaller fragments without spin. Its barriers differed from our DFT code's by a mean 0.004 eV (0.6% of their mean size), and by at most 0.03."], "outcome": "The top is a saddle that was converged on DFT's forces, with a negative curvature along its mode. DFT relaxations from its two sides gave the structures before and after it. Those could stop at 0.05 eV/Å, so either may be a shelf and no true minimum.", "top_above_the_reactants_eV": {"rev-vdW-DF2": 1.52, "r²SCAN+rVV10": 1.56, "optB88-vdW": 1.48, "RPBE": 1.49, "range": "0.08 eV, 5% of their mean size (0.08 eV without RPBE)"}, "reaction_energy_eV": {"rev-vdW-DF2": -0.74, "r²SCAN+rVV10": -0.91, "optB88-vdW": -0.81, "RPBE": -0.83, "range": "0.17 eV, 21% of their mean size (0.17 eV without RPBE)", "signs": "agree"}, "rates": {"about": "By transition-state theory, at kT/h over the highest in free energy of the top and the two sides, with no tunnelling, diffusion or count of equivalent paths. Where two fragments meet, a constant is per site, and is to be multiplied by both coverages. The adsorbate's atoms vibrate harmonically on a rigid slab, with imaginary modes and those under 50 cm⁻¹ raised to that, which understates the entropy of what is loosely bound.", "°C": [200, 300, 400], "forward": {"rev-vdW-DF2_zero_point_change_to_the_top_eV": -0.05, "rev-vdW-DF2_prefactor_over_the_top_at_300_°C_per_s": "6.6e+12", "log10_rate_constant_per_s": {"rev-vdW-DF2": [-2.8, -0.1, 1.9], "r²SCAN+rVV10": [-3.2, -0.4, 1.6], "optB88-vdW": [-2.4, 0.3, 2.2], "RPBE": [-2.5, 0.2, 2.1], "range": [0.8, 0.7, 0.6], "range_without_RPBE": [0.8, 0.7, 0.6]}}, "backward": {"rev-vdW-DF2_zero_point_change_to_the_top_eV": -0.02, "rev-vdW-DF2_prefactor_over_the_top_at_300_°C_per_s": "6.6e+12", "log10_rate_constant_per_s": {"rev-vdW-DF2": [-11.0, -6.9, -3.9], "r²SCAN+rVV10": [-13.2, -8.7, -5.5], "optB88-vdW": [-11.3, -7.1, -4.1], "RPBE": [-11.7, -7.4, -4.4], "range": [2.2, 1.8, 1.6], "range_without_RPBE": [2.2, 1.8, 1.6]}}}, "in_rev-vdW-DF2": {"apart": {"CHC*": "C to 4 Al and 1 Ni; C to 2 Al", "CH*": "C to 4 Al", "C*": "C to 4 Al and 1 Ni"}, "along_the_path": {"before": {"eV_against_the_top_on_the_structures_mesh": -1.46, "parting_C1–C2_Å": 1.47, "bonded": "C to 4 Al and 1 Ni; C to 2 Al"}, "top": {"eV_against_the_top_on_the_structures_mesh": 0.0, "parting_C1–C2_Å": 2.28, "bonded": "C to 4 Al and 1 Ni; C to 2 Al"}, "after": {"eV_against_the_top_on_the_structures_mesh": -1.7, "parting_C1–C2_Å": 3.12, "bonded": "C to 4 Al and 1 Ni (×2)"}}, "at_the_top": {"bonds_to_the_slab_Å": {"C1–Al(s)": [1.98, 1.98, 2.16, 2.16], "C1–Ni(s)": [2.11], "C2–Al(s)": [1.96, 1.96]}, "own_bonds_Å": {"C2–H3": 1.1}, "bader_charge_e": -3.54, "bader_charges_e": {"C1": -2.2, "C2": -1.39, "H3": 0.05}, "work_function_eV": {"clean": 4.22, "with_it": 4.25}, "d_band_centre_of_the_bonded_atoms_when_clean_eV": -1.98, "largest_move_of_a_slab_atom_Å": 0.23, "wavenumbers_cm-1": "336i 359 480 482 510 556 688 706 3014", "structure_Å": "C1 0.00 0.00 0.54; C2 1.78 -1.19 1.32; H3 1.81 -1.21 2.42; Ni(s) 0.15 -0.10 -1.56; Al(s) -0.24 1.90 0.02; Al(s) 2.09 0.28 0.06; Al(s) -1.84 -0.51 0.02; Al(s) 0.54 -2.03 0.06"}}, "run_times": ["a search for a fragment's poses with the learned potential PET-MAD (87 atoms): 117 s on 16 vCPUs (AMD EPYC).", "a search for a step's saddles with the learned potential PET-MAD (87 atoms): 723 s on 16 vCPUs (Intel Xeon).", "rev-vdW-DF2 search for a saddle and its ends in our DFT code, with the learned potential PET-MAD choosing the steps (87 atoms): 1,186 s on 16 vCPUs (Intel Xeon).", "rev-vdW-DF2 relaxation of a slab in our DFT code (84 atoms): 53 s on 16 vCPUs (Intel Xeon).", "rev-vdW-DF2 single point on a slab in our DFT code, with a search for lower electronic states, 3 runs (84 to 87 atoms): 25 to 516 s each on 16 vCPUs (AMD EPYC, Intel Xeon).", "r²SCAN+rVV10 single point on a slab in our DFT code, with a search for lower electronic states, 2 runs (84 to 87 atoms): 214 to 396 s each on 16 vCPUs (Intel Xeon).", "optB88-vdW single point on a slab in our DFT code, with a search for lower electronic states, 2 runs (84 to 87 atoms): 37 to 40 s each on 16 vCPUs (AMD EPYC).", "RPBE single point on a slab in our DFT code, with a search for lower electronic states, 2 runs (84 to 87 atoms): 52 to 58 s each on 16 vCPUs (Intel Xeon).", "searches for saddles and their ends with a learned potential, and not DFT (87 atoms): 23 s on one shared H100.", "rev-vdW-DF2 force constants of an adsorbate by finite differences in our DFT code (87 atoms): 685 s on 16 vCPUs (Intel Xeon)."]}